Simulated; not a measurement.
{"formula": "MoSi", "space_group": "Cmcm", "property": "electric field gradients and quadrupole couplings", "method": {"name": "r²SCAN", "program": "dft", "known_error": "In our tests on 74 crystals, 83 quadrupole couplings of various elements lay typically 10% from the measured ones, and within 25% four times in five, though small ones can be far off."}, "notes": ["The gradients are for atoms at rest. Vzz is the tensor's principal value of largest size. A coupling is the size of eQVzz/h, for the isotope's tabulated quadrupole moment Q (Stone, IAEA, INDC(NDS)-0833, 2021)."], "caution": "Some of these results are doubtful; see the notes after them.", "values": {"sites": {"Mo": {"Vzz_1e21_V_per_m2": -4.55, "asymmetry": 0.22, "Vzz_axis": "along b (towards a neighbouring Si)", "isotope": "95Mo", "quadrupole_coupling_size_MHz": 2.42, "highest_NQR_line_MHz": 0.72}, "Si": {"Vzz_1e21_V_per_m2": -2.39, "asymmetry": 0.09}}}, "structure": {"cell": {"a": 3.066, "b": 8.895, "c": 4.116}, "sites": [["Mo", "4c", 0, 0.1387, 0.25], ["Si", "4c", 0, 0.4145, 0.25]], "relaxed_in": "r²SCAN", "starting_structure": "a calculated one from the Alexandria database"}, "ground_state": {"method": "r²SCAN", "program": "dft", "energy_above_hull_meV_per_atom": 100, "magnetic_order": "none"}, "notes_on_the_results": {"notes": ["By Löwdin's projections, Mo's d orbitals hold 5.59 electrons, and dxy + dx²−y² − (dxz + dyz)/2 − dz² is −0.12, with z along the axis of Vzz. These counts move charge from anions to cations, so they compare only between sites with like neighbours, and to about 0.03 electron. A positive imbalance makes Vzz more positive, but uneven p orbitals, which aren't counted, often outweigh it.", "At Si, a coarser mesh of k-points may change the gradient by up to a quarter, or by 0.04 × 10²¹ V/m² where it is small.", "The remaining notes are on the crystal's structure and ground state.", "Another structure of this formula, one from Alexandria in space group P4/nmm, lies 43 meV per atom below the crystal."]}, "run_times": {"this_property": ["r²SCAN single point with electric field gradients, 2 runs (4 atoms): 7 s (6,804 k-points) and 16 s (18,468 k-points) on 16 vCPUs (AMD EPYC).", "r²SCAN single point (4 atoms, 3,888 k-points): 17 s on 4 vCPUs (AMD EPYC).", "Together these used 7.3 vCPU-minutes."]}}